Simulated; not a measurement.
{"formula": "AgNb2PS10", "space_group": "C2/c", "property": "surface energy and band edges", "of": {"face": "(1 1 0)", "termination": "S, with AgS3 at 0.64 Å, P at 1.02 Å, Ag at 1.50 Å and S at 2.01 Å beneath it as cut"}, "method": {"name": "r²SCAN+rVV10 on a slab, with HSE06 for the band edges that are marked so", "program": "dft", "known_error": "In our tests on ten faces, ionisation energies were on average 0.4 eV off in HSE06 and 0.8 in r²SCAN, and up to 1.1 and 1.7 too low (MgO), and seven faces' affinities 0.3 and 0.4 eV off on average, and up to 0.9 and 1.2; the surface energy is untested."}, "notes": ["Layers, chains or molecules can stay where the learned potential left them, with forces under the limit, so the outer atoms' moves are unsure.", "The cut isn't flat, but goes round some atoms.", "The slab is bare and stoichiometric. A learned potential (PET-OMat) chose its cut and starting positions, from which r²SCAN+rVV10 relaxed it, with its middle held. A reconstruction may have been missed.", "The remaining notes are on the crystal's structure and ground state.", "r²SCAN+rVV10 puts Cu's and Ag's filled d levels too high, so such a compound's gap is typically 0.6 to 1.1 eV too narrow, and can close."], "caution": "Some of these results are doubtful; see the notes after them.", "values": {"surface_energy_J_per_m2": 0.25, "ionisation_energy_eV": 5.54, "electron_affinity_eV": 3.99, "ionisation_energy_hse06_eV": 5.91, "electron_affinity_hse06_eV": 3.67, "gap_at_face_eV": 1.55, "tensile_surface_stress_averaged_over_directions_N_per_m": -0.1, "outer_atoms_move_out_from_slab_middle_A": {"S": 0.06}}, "structure": {"cell": {"a": 24.162, "b": 7.727, "c": 12.95, "beta": 95.42}, "sites": [["Ag", "8f", 0.055, 0.0227, 0.0871], ["Nb", "8f", 0.1375, 0.4348, 0.2127], ["Nb", "8f", 0.1397, 0.4443, 0.5045], ["P", "8f", 0.0966, 0.109, 0.3605], ["S", "8f", 0.0418, 0.0842, 0.8748], ["S", "8f", 0.0626, 0.3836, 0.0646], ["S", "8f", 0.0647, 0.3572, 0.3483], ["S", "8f", 0.0656, 0.3709, 0.6262], ["S", "8f", 0.1364, 0.0913, 0.2268], ["S", "8f", 0.1522, 0.1144, 0.4895], ["S", "8f", 0.156, 0.344, 0.8586], ["S", "8f", 0.2106, 0.3582, 0.0987], ["S", "8f", 0.2105, 0.452, 0.3709], ["S", "8f", 0.2141, 0.3914, 0.6447]], "relaxed_in": "r²SCAN+rVV10", "starting_structure": "a calculated one from the Materials Project", "slab": {"atoms": 168, "thickness_A": 22.1, "surface_cell": {"a": 12.95, "b": 12.68, "gamma": 95.2}}}, "ground_state": {"method": "r²SCAN+rVV10", "program": "dft", "energy_above_hull_meV_per_atom": 0, "magnetic_order": "none"}, "notes_on_the_results": {"notes": ["Relaxing moves Ag atoms by up to 1.2 Å, so the values are of a face that has rearranged, and may no longer end as it was cut.", "The cut breaks 4.9 Ag–S (2.78 to 2.97 Å) bonds per nm², besides 2.4 Ag–S (3.09 Å) contacts, for the two new faces together."]}, "run_times": {"this_property": ["The learned potential PET-OMat, first guess at the structure, which DFT may not use (56 atoms): 15 s on 4 vCPUs (AMD EPYC).", "The learned potential PET-OMat, screening and relaxations of candidate slabs, 4 runs: from 3.4 min (at most 128 atoms, 1 face) to 11 min (at most 128 atoms, 12 faces) on 16 vCPUs (AMD EPYC), summing to 23 min.", "r²SCAN+rVV10 relaxation in a fixed cell, 7 runs (cell with vacuum): from 44 s (56 atoms, 6 k-points, 6 steps) to 3.0 min (168 atoms, 4 k-points, 7 steps) on 16 vCPUs (AMD EPYC), summing to 11 min.", "r²SCAN+rVV10 single point, 13 runs: from 12 s (56 atoms, 2 k-points, cell with vacuum) to 1.9 min (168 atoms, 4 k-points, cell with vacuum) on 16 vCPUs (AMD EPYC), summing to 8.2 min.", "r²SCAN+rVV10 single point with band energies, 5 runs: from 13 s (56 atoms, 9 k-points, bands at 1 k-point) to 4.8 min (168 atoms, 4 k-points, bands at 14 k-points, cell with vacuum) on 16 vCPUs (AMD EPYC), summing to 8.8 min.", "HSE06 single point with band energies (56 atoms, 6 k-points, bands at 2 k-points): 42 s on 32 vCPUs (AMD EPYC).", "HSE06 single point, 3 runs (cell with vacuum): from 44 s (56 atoms, 2 k-points) to 90 s (112 atoms, 1 k-point) on 16 vCPUs (AMD EPYC), summing to 3.0 min.", "Together these used 15 vCPU-hours.", "These runs were for 4 cuts of its faces together."]}}